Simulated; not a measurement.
{"formula": "YRhBi", "space_group": "Pnma", "property": "Bader charges", "method": {"name": "r²SCAN, with Bader's analysis of the density", "program": "our DFT code", "known_error": "In our tests on over 100 crystals, our DFT code's and VASP's mean charges of an element differed by 0.01 e in the median, and by about 0.3 e at most, in perchlorates, where our DFT code's match a calculation with all the electrons."}, "notes": ["A Bader charge is not an oxidation state: in a salt it's usually smaller, and in an alloy it also counts how the atoms share the space.", "Our own script averages the atoms' charges, and gives any maximum of the density on a bond between two like atoms of a non-metal or metalloid to those atoms.", "Electrons between the atoms, as in an electride, count as an atom's unless the density has a maximum there.", "The values leave out spin–orbit coupling."], "caution": "The crystal's structure or ground state is in some doubt; see the notes after the results.", "values": {"mean_charges_e": {"Y": 1.68, "Rh": -1.2, "Bi": -0.48}, "mean_basin_volumes_Å3": {"Y": 16.2, "Rh": 24.2, "Bi": 26.9}}, "structure": {"cell": {"a": 7.249, "b": 4.682, "c": 7.933}, "sites": [["Y", "4c", 0.011, 0.25, 0.1997], ["Rh", "4c", 0.2944, 0.25, 0.9224], ["Bi", "4c", 0.1891, 0.25, 0.5925]], "relaxed_in": "r²SCAN", "starting_structure": "a calculated one from the Alexandria database"}, "ground_state": {"method": "r²SCAN", "program": "our DFT code", "energy_above_hull_meV_per_atom": 39, "magnetic_order": "none"}, "notes_on_the_results": {"notes": ["The remaining notes are on the crystal's structure and ground state.", "The crystal lies 39 meV per atom above another structure of this formula, one from our own calculations in space group F-43m."]}, "run_times": {"this_property": ["Our DFT code, r²SCAN single point with Bader charges (12 atoms, 320 k-points): 35 s on 4 vCPUs (AMD EPYC)."]}}